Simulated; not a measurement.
{"formula": "La2Pd4Ge3Bi", "space_group": "P-4m2", "property": "plasma frequency and Fermi velocity", "method": {"name": "r²SCAN", "program": "The DFT code and BoltzTraP2 26.3.1", "known_error": "In our tests on 28 metals, its plasma frequencies missed the measured ones by 13% in the median and were mostly too high, most of all in the magnets Fe and FeSn, at 1.7 and 2.6 times the measured."}, "notes": ["BoltzTraP2 interpolated the bands from 654 irreducible k-points. The sums over the Fermi surface are at 300 K, without spin–orbit coupling. The plasma frequency is Drude's, unscreened. All electrons are taken to have one mean free path λ, which isn't calculated. Correlations that make electrons heavier are left out."], "structure": {"cell": {"a": 4.425, "c": 10.638}, "sites": [["La", "2g", 0, 0.5, 0.2341], ["Pd", "1a", 0, 0, 0], ["Pd", "1b", 0.5, 0.5, 0], ["Pd", "2g", 0, 0.5, 0.6502], ["Ge", "1c", 0.5, 0.5, 0.5], ["Ge", "2g", 0, 0.5, 0.881], ["Bi", "1d", 0, 0, 0.5]], "relaxed_in": "r²SCAN", "starting_structure": "a calculated one from the Alexandria database"}, "values": {"plasma_frequency_eV": 4.37, "rms_fermi_velocity_1e5_m_per_s": 5.31, "resistivity_times_mean_free_path_1e-16_ohm_m2": 14.3, "lowest_plasma_frequency_eV": 3.03, "highest_plasma_frequency_eV": 4.9, "resistivity_times_mean_free_path_along_best_axis_1e-16_ohm_m2": 11.7, "resistivity_times_mean_free_path_along_worst_axis_1e-16_ohm_m2": 26.1}, "ground_state": {"method": "r²SCAN", "program": "dft", "energy_above_hull_meV_per_atom": 62, "magnetic_order": "none"}, "notes_on_the_results": {"notes": ["The plasma frequency is 4.90 eV in the ab plane and 3.03 along c, with a root mean square of 4.37. On their own k-mesh, these sums have 0.54 states per eV and atom at the Fermi level.", "The resistivity times λ is 11.7 × 10⁻¹⁶ Ω m² in the ab plane and 26.1 along c, with a harmonic mean of 14.3."]}, "run_times": {"this_property": ["r²SCAN single point with band energies (10 atoms, 256 k-points, bands at 50 k-points): 28 s on 4 vCPUs (AMD EPYC).", "r²SCAN single point with band energies, 6 runs (10 atoms, 256 k-points): from 17 s (bands at 105 k-points) to 54 s (bands at 654 k-points) on 16 vCPUs (AMD EPYC), summing to 3.3 min.", "BoltzTraP2, band interpolation and Boltzmann transport, 4 runs (10 atoms, 6 bands): from 4 s (252 irreducible k-points) to 6 s (654 irreducible k-points) on 4 vCPUs (AMD EPYC), summing to 20 s.", "Together these used 56 vCPU-minutes."]}}